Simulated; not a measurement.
{"formula": "Sr2PdSn", "space_group": "Amm2", "property": "orbital make-up of the electronic states", "method": {"name": "r²SCAN, with Löwdin's projections of the states", "program": "our DFT code", "known_error": "In our tests on 61 crystals, our DFT code and VASP agreed within 0.05 eV on a centre and 1 point on a share nine times in ten, but another choice of orbitals often changes a share by 10 to 60% of itself, and typically moves a centre by 0.1 eV, or by 0.3 for an early metal's d and 0.7 for a metal's p."}, "notes": ["Our DFT code projects the states on free atoms' orbitals, made orthogonal by Löwdin's method, and our own script averages over energy, so counts and shares are approximate.", "A shell's centre is the mean energy of the middle 80% of its filled states, over all its element's atoms, and its marks are the means around their 10% and 90% points. Its count includes its share of the bonds, so a formally empty shell has one too.", "Energies are from the Fermi level, and states are counted down to −12 eV, or −17 for Sn 5s and Sn 5p. A shell may have gaps between its marks, so its centre is a mean and needn't be a level. Weight in a distant band can pull a mark far out, and the centre too.", "Densities of states are of both spins, and are converged to about 5%, except beside narrow peaks and in dips. Those at the Fermi level are averaged over about 0.1 eV, so beside a steep edge they take in its tail.", "The rest of the states lies in shells that aren't named, such as most elements' outer s, or in no orbital, as between the atoms. Most metals' empty p shells aren't projected on, so their neighbours' counts and shares take in part of that weight.", "The empty d shell of Sr is projected on for the shares, and not for the counts.", "The d shell of Sr is wide enough to take in part of the neighbours' states, so its weight at the Fermi level can be too high.", "These states are calculated without spin–orbit coupling, which would split Sn 5p."], "values": {"filled_shells": {"Pd 4d": {"electrons_per_atom": 9.6, "centre_eV": -2.79, "lower_mark_eV": -3.4, "upper_mark_eV": -1.9}, "Sn 5s": {"electrons_per_atom": 1.7, "centre_eV": -7.25, "lower_mark_eV": -7.8, "upper_mark_eV": -3.6}, "Sn 5p": {"electrons_per_atom": 3.8, "centre_eV": -1.79, "lower_mark_eV": -3.5, "upper_mark_eV": -0.4}}, "states_at_the_fermi_level_per_eV_per_atom": 0.6, "mean_states_per_eV_per_atom_in_ranges_from_the_fermi_level": {"−1.5 to 0 eV": 0.57, "−0.3 to 0 eV": 0.52, "0 to 0.3 eV": 0.65, "0 to 1.5 eV": 0.65}, "shares_at_the_fermi_level_percent": {"Sr 4d": 43, "Sn 5p": 31, "Pd 4d": 9, "the rest": 17}, "states_at_the_fermi_level_per_eV_per_atom_of_its_element": {"Sr 4d": 0.51, "Pd 4d": 0.22, "Sn 5s": 0.011, "Sn 5p": 0.74}}, "structure": {"cell": {"a": 4.709, "b": 4.943, "c": 11.067}, "sites": [["Sr", "2a", 0, 0, 0], ["Sr", "2b", 0.5, 0, 0.2869], ["Pd", "2a", 0, 0, 0.7039], ["Sn", "2b", 0.5, 0, 0.5904]], "relaxed_in": "r²SCAN", "starting_structure": "a calculated one from the Alexandria database"}, "ground_state": {"method": "r²SCAN", "program": "our DFT code", "energy_above_hull_meV_per_atom": 106, "magnetic_order": "none"}, "notes_on_the_results": {"notes": ["Within 1.5 eV of the Fermi level the density of states, per eV and atom and averaged over about 0.1 eV, is highest (0.88) at +1.25 eV. Within 1.5 eV of the Fermi level it is lowest (0.43) at −0.95 eV."]}, "run_times": {"this_property": ["Our DFT code, r²SCAN single point with density of states, 2 runs (4 atoms, 8×8×8 k-mesh, 3,150-point k-mesh for the density of states): 26 s each on 16 vCPUs (AMD EPYC).", "Of these, the runs added for the analysis of the shells (methods run: r²SCAN) used 6.9 vCPU-minutes.", "Of these, the runs added for the analysis of the Fermi level (methods run: r²SCAN) used 6.9 vCPU-minutes.", "A calculation may also rest on runs that weren't added for it."]}}